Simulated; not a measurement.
{"formula": "ErCoSi2", "space_group": "Cmcm", "property": "electron–phonon coupling and superconductivity", "method": {"name": "Harmonic phonons and their coupling to the electrons by linear response in r²SCAN, without spin–orbit coupling, and then the isotropic Eliashberg equations, with an assumed μ* of 0.13, the conventional value (arXiv:cond-mat/9604124), which we take at the phonons' root mean square energy", "program": "our DFT code", "known_error": "In our tests on 39 superconductors it gave 0.3 to 5.5 times the measured transition temperature, and typically 1.3 times, on 20 its λ was typically 1.5 times the value inferred from experiment, and a few metals that hardly superconduct, or don't, got transitions of up to 12 K, but no crystal in those tests has 4f moments."}, "notes": ["The mesh of phonons stands for a supercell 12 Å wide. The electrons' smearing of 0.4 eV, with which the phonons were calculated, can hide a weak charge-density wave. For the sums over the Fermi surface, the phonons and their coupling were interpolated onto a much denser mesh.", "The 4f moments of Er, which would break the pairs and could remove any transition, are left out.", "Our own script gets the gap at 0 K, which is Δ and not 2Δ, from the isotropic transition by Mitrović's fit, the coherence length from that gap, and the penetration depth from λ and the plasma energy, as means over directions for a crystal without defects.", "The remaining notes are on the crystal's structure and ground state.", "Er is calculated as trivalent, with its 4f electrons held in the core, so their moment and levels are left out. Its PAW file is pslibrary's, regenerated with an added f projector that was set by agreement with VASP.", "r²SCAN puts the magnetic metals Cr, Fe and Co too low in energy beside many of their compounds, so one that has been made can seem unstable, most of all where that element is among its competing phases."], "values": {"electron_phonon_coupling_lambda": 0.47, "lambda_by_the_element_that_moves": {"Er": 0.15, "Co": 0.14, "Si": 0.18}, "three_lowest_branches_share_of_lambda_percent": 22, "most_strongly_coupled_share_of_the_zone_that_gives_half_of_lambda_percent": 43, "superconducting_temperature_without_4f_moments_K": 0.99, "superconducting_temperature_at_other_mu_star_without_4f_moments_K": {"0.10": 1.8, "0.16": 0.47}, "superconducting_temperature_anisotropic_without_4f_moments_K": 1.1, "superconducting_temperature_by_mcmillans_formula_without_4f_moments_K": 1.2, "superconducting_temperature_by_allen_and_dynes_formula_without_4f_moments_K": 1.2, "superconducting_gap_without_4f_moments_meV": 0.15, "gap_spread_without_4f_moments_percent": 56, "london_penetration_depth_without_4f_moments_nm": 50, "coherence_length_without_4f_moments_nm": 550, "sommerfeld_coefficient_with_phonon_enhancement_mJ_per_K2_per_mol_of_formula_units": 5.8, "states_of_both_spins_at_fermi_level_per_eV_per_atom": 0.42, "plasma_energy_eV": 4.8, "root_mean_square_fermi_speed_1e6_m_per_s": 0.58, "coupling_weighted_logarithmic_mean_phonon_energy_meV": 19, "coupling_weighted_root_mean_square_phonon_energy_meV": 25, "lambda_times_mean_square_phonon_energy_meV2": 300, "phonon_energy_below_which_half_of_lambda_lies_meV": 17, "highest_phonon_energy_meV": 55}, "structure": {"cell": {"a": 3.967, "b": 16.171, "c": 3.924}, "sites": [["Er", "4c", 0, 0.109, 0.25], ["Co", "4c", 0, 0.3218, 0.25], ["Si", "4c", 0, 0.4574, 0.25], ["Si", "4c", 0, 0.7501, 0.25]], "relaxed_in": "r²SCAN", "starting_structure": "a calculated one from the Materials Project"}, "ground_state": {"method": "r²SCAN", "program": "our DFT code", "energy_above_hull_meV_per_atom": 2, "magnetic_order_without_4f_moments": "none"}, "notes_on_the_results": {"notes": ["The anisotropic transition temperature is from equations that let the gap vary over the Fermi surface, and follow the density of states away from the Fermi level. At a quarter of that temperature, the middle 90% of the states at the Fermi level have gaps of 0.11 to 0.20 meV, a spread of 56% of their mean.", "With an eighth of the points on the mesh for the Fermi surface, λ comes out within 1%, and the transition within 0.1 K. The full mesh's density of states is within 3% of the converged one. The phonons' own mesh wasn't refined. The phonons were calculated directly at none of the wavevectors that would double the primitive cell, so an instability there could be missed."]}, "run_times": {"this_property": ["Our DFT code, r²SCAN single point, 2 runs (8 atoms): 5 s (64 k-points) and 19 s (720 k-points) on 4 vCPUs (AMD EPYC).", "Our DFT code, r²SCAN relaxation (8 atoms, 320 k-points, 3 steps): 8 s on 16 vCPUs (AMD EPYC).", "Our DFT code, r²SCAN DFPT electron–phonon coupling with its ground state, Boltzmann resistivity and Eliashberg equations (8 atoms, 405 k-points, 15-point q-mesh, 7,680-point fine k- and q-mesh): 35 min on 60 vCPUs (Intel Xeon).", "Together these used 35 vCPU-hours."]}}